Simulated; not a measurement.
{"formula": "Al8SiO14", "space_group": "Pmc2_1", "property": "surface energy and band edges", "of": {"face": "(0 2 3)", "terminations": ["half a plane of O, with O (out of Al2O4) at 0.54 Å, Al (out of AlO2) at 0.93 Å, Al4O4 (out of Al4O5) at 1.30 Å, O (out of Al2O2) at 1.59 Å, SiO (out of Si2O) at 1.78 Å, O at 1.99 Å, 2 O at 2.09 Å, Al3O (out of Al3O3) at 2.29 Å, O at 2.85 Å, AlO at 2.98 Å, AlO at 3.08 Å, O at 3.19 Å, O (out of AlO) at 3.32 Å, 2 O at 3.42 Å, Al at 3.84 Å, Al2O4 at 4.06 Å, AlO (out of AlO2) at 4.31 Å and Al4O5 at 4.75 Å beneath it as cut", "O (out of AlO2), with Al (out of AlO) at 0.97 Å, O at 1.71 Å, 2 O (out of Al3O3) at 2.03 Å, Si (out of Si2O) at 2.55 Å, Al2O (out of Al2O2) at 2.78 Å, O (out of Al4O5) at 2.89 Å, 2 O (out of AlO2) at 3.46 Å, Al2O3 (out of Al2O4) at 3.66 Å, Al at 3.90 Å, half a plane of O at 4.33 Å and AlO at 4.41 Å beneath it as cut"]}, "method": {"name": "r²SCAN on a slab", "program": "dft"}, "notes": ["The cut isn't flat, but goes round some atoms.", "The cut breaks 8.6 Al–O (1.68 to 2.20 Å) bonds per nm², for the two new faces together.", "The slab's two sides differ, so its energy and stress are their means, and any pair of numbers is in the order of the terminations.", "The slab is bare and stoichiometric. A learned potential (PET-OMat) chose its cut.", "The remaining notes are on the crystal's structure and ground state.", "The gap in r²SCAN is typically 20 to 30% too narrow, by our tests."], "caution": "Some of these results are doubtful; see the notes after them.", "structure": {"cell": {"a": 2.938, "b": 7.688, "c": 22.99}, "sites": [["Al", "2a", 0, -0.003, 0], ["Al", "2a", 0, 0.0632, 0.1306], ["Al", "2a", 0, 0.1047, 0.7964], ["Al", "2a", 0, 0.4414, 0.6987], ["Al", "2a", 0, 0.4845, 0.825], ["Al", "2b", 0.5, 0.2684, 0.5858], ["Al", "2b", 0.5, 0.2302, 0.2442], ["Al", "2b", 0.5, 0.2459, 0.9108], ["Si", "2a", 0, 0.3737, 0.0292], ["O", "2a", 0, 0.1611, 0.8708], ["O", "2a", 0, 0.1587, 0.1964], ["O", "2a", 0, 0.2028, 0.5352], ["O", "2a", 0, 0.1802, 0.0597], ["O", "2a", 0, 0.3202, 0.7657], ["O", "2a", 0, 0.3447, 0.6295], ["O", "2a", 0, 0.3165, 0.2896], ["O", "2a", 0, 0.3426, 0.9605], ["O", "2b", 0.5, 0.0059, 0.2797], ["O", "2b", 0.5, 0.0523, 0.6199], ["O", "2b", 0.5, 0.0488, 0.964], ["O", "2b", 0.5, 0.4492, 0.8653], ["O", "2b", 0.5, 0.4409, 0.2008], ["O", "2b", 0.5, 0.4699, 0.0471]], "relaxed_in": "r²SCAN", "starting_structure": "a calculated one from the Materials Project", "slab": {"atoms": 230, "thickness_A": 17.2, "surface_cell": {"a": 2.94, "b": 51.44, "gamma": 90.0}}}, "values": {"mean_surface_energy_J_per_m2": null, "ionisation_energy_eV": null, "electron_affinity_eV": null}, "ground_state": {"method": "r²SCAN", "program": "dft", "energy_above_hull_meV_per_atom": 104, "magnetic_order": "none"}, "notes_on_the_results": {"notes": ["As cut, the slab has an electric field inside, from a polar cut or from charge that passes between its sides, and it wasn't relaxed. Another termination of this face needn't have one. Such a field tilts a slab's levels, and makes its energy depend on its thickness. So its figures are unreliable, and none is given as a value."], "on_the_method": {"known_error": "None applies, since it gives no value."}}, "run_times": {"this_property": ["The learned potential PET-OMat, first guess at the structure, which DFT may not use (46 atoms): 15 s on 4 vCPUs (AMD EPYC).", "The learned potential PET-OMat, screening and relaxations of candidate slabs, 8 runs: from 10 s (at most 128 atoms) to 16 min (at most 200 atoms, 7 faces) on 16 vCPUs, summing to 51 min.", "r²SCAN single point, 24 runs: from 12 s (46 atoms, 35 k-points) to 23 min (230 atoms, 38 k-points, cell with vacuum) on 16 vCPUs (AMD EPYC), summing to 83 min.", "r²SCAN single point, 2 runs (46 atoms, 28 k-points): 38 to 40 s each on 4 vCPUs (AMD EPYC).", "r²SCAN single point, 2 runs: 6 s (46 atoms, 513 k-points) and 8 s (92 atoms, 240 k-points) on one H100 GPU.", "r²SCAN single point (46 atoms, 418 k-points): 8.0 min on 4 vCPUs (Intel Xeon Platinum 8488C).", "r²SCAN relaxation in a fixed cell, 3 runs (cell with vacuum): from 38 s (92 atoms, 6 k-points, 5 steps) to 9.8 min (138 atoms, 26 k-points, 19 steps) on 16 vCPUs (AMD EPYC), summing to 12 min.", "r²SCAN single point with band energies (138 atoms, 57 k-points, bands at 19 k-points, cell with vacuum): 4.9 min on 16 vCPUs (AMD EPYC).", "r²SCAN single point with band energies (46 atoms, 21 k-points, bands at 1 k-point): 25 s on 4 vCPUs (AMD EPYC).", "HSE06 single point (46 atoms, 21 k-points): 29 s on 16 vCPUs (AMD EPYC).", "Together these used 41 vCPU-hours and 14 s of an H100.", "These runs were for 8 cuts of its faces together."]}}